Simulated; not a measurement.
{"material": "amorphous Ge₄₈Se₃₇Te₁₅", "family": "selector and phase-change alloys", "design": {"base": "Ge", "second": "Te", "second_percent": 15, "third": "Se", "third_percent": 37, "fourth": null, "fourth_percent": 0}, "nominal_atomic_percent": {"Ge": 48.0, "Se": 37.0, "Te": 15.0}, "method": "One cell of this glass, which learned potentials quenched from the melt and DFT then relaxed. One cell's values scatter about the glass's. The melts were cooled under a load, which was chosen to bring six trial glasses near their measured densities. So fast a quench leaves more disorder than a real glass has, and the composition may really crystallise or unmix. VASP then calculated the cells in r²SCAN+rVV10 at one k-point, without spin. A cell counts as relaxed if no force is over 0.15 eV/Å. A learned potential proposes how the ions follow a strain or a field, and directions in which it slides are pinned. That can leave one cell's modulus a fifth too high. The moduli are Voigt's averages, an upper bound. Neighbours are counted within 0.4 Å of the sum of their covalent radii but not across four-membered rings, and their means are over the atoms. The mean bond length averages each kind of bond's median. The formation energy is from the elements' crystals and molecules, whose runs had their own cutoff and k-meshes, with no correction. The electrons' responses are plain r²SCAN's. The spectrum is of independent electrons on a finer mesh, with the empty bands raised by HSE06's shift. Tauc's line is fitted where α is 100,000 to 400,000 per cm. The index is at 1550 nm, from that spectrum alone. The index leaves out the defects' absorption, below the Tauc gap or under 0.25 eV in r²SCAN. A nearly gapless cell's index can be a fifth from the others'.", "check_against_measurements": {"summary": "Against measurements on chalcogenide films and glasses, this method's mean error, and its root-mean-square error in a change, were: density 3% low and 4% (32 cases, and 1 with no value); Young's modulus 14% low and 20% (32 cases); index 7% high and 11% (18 cases); dielectric constant κ 4% high and 24% (8 cases, and 2 with no value); Tauc gap 22% low and 29% (27 cases). Over amorphous materials of all sorts, they were 1% high and 2% for 50 bond lengths, and 1% high and 13% for 53 coordination numbers. Between like materials the Tauc gap did no better than predicting no change. There were too few cases to judge dielectric constant κ. No formation energy or thermal conductivity was compared.", "properties": {"density": {"bar": "met", "least_change_taken_as_resolved": "10%"}, "Young's modulus": {"bar": "missed, with an error in a change of 20%, against a bar of 13% and 44% for predicting no change", "least_change_taken_as_resolved": "22%"}, "refractive index": {"bar": "missed, with an error in a change of 11%, against a bar of 3.5% and 22% for predicting no change", "least_change_taken_as_resolved": "13%"}, "mean bond length": {"bar": "missed, with an error in a change of 2.7% among films, against a bar of 2% and 22% for predicting no change", "least_change_taken_as_resolved": "4%"}, "mean coordination number": {"bar": "missed, with an error in a change of 13% (15% among films), against a bar of 10% and 69% for predicting no change", "least_change_taken_as_resolved": "17%"}}, "failed": {"Tauc gap, between like materials": "an error in a change of 29%, against a bar of 9% and 24% for predicting no change"}}, "atoms_in_the_cell": {"Ge": 48, "Se": 37, "Te": 15}, "density_g_per_cm3": 4.946, "youngs_modulus_gpa": 25.404, "mean_coordination": 3.0, "mean_bond_length_angstrom": 2.577, "formation_energy_ev_per_atom": -0.057, "static_dielectric_constant": 30.443, "refractive_index": 4.277, "tauc_gap_ev": 0.428, "bulk_modulus_gpa": 20.489, "shear_modulus_gpa": 9.821, "electronic_dielectric_constant": 14.603, "hse06_gap_between_levels_at_gamma_ev": 0.758, "failures": [], "structure_from_the_learned_potential": {"cubic_cell_side_angstrom": 14.049, "positions_angstrom": {"Ge": [[0.143, 4.672, 10.15], [1.656, 10.461, 5.896], [11.062, 5.913, 12.881], [11.573, 9.324, 13.62], [3.38, 13.756, 10.618], [12.783, 3.533, 1.614], [9.029, 12.716, 7.124], [0.704, 3.28, 3.462], [2.999, 3.44, 2.484], [7.833, 1.886, 8.572], [0.82, 7.59, 12.845], [4.33, 4.356, 9.139], [12.606, 11.309, 2.741], [6.368, 9.65, 9.48], [3.763, 10.77, 4.689], [6.246, 7.514, 0.572], [13.915, 0.732, 8.639], [11.735, 5.083, 4.863], [7.162, 11.927, 8.767], [4.83, 1.651, 0.253], [2.306, 1.452, 9.082], [13.841, 8.764, 5.446], [2.758, 6.032, 13.553], [10.069, 9.038, 10.547], [3.307, 9.238, 11.113], [5.966, 4.698, 12.423], [11.006, 13.287, 10.275], [1.742, 13.659, 3.651], [3.724, 5.608, 3.559], [0.727, 5.882, 7.929], [7.875, 2.564, 11.055], [8.711, 3.794, 0.677], [11.993, 1.931, 11.288], [6.818, 5.585, 8.532], [13.511, 7.993, 10.751], [12.997, 1.105, 3.792], [9.716, 0.788, 3.487], [8.257, 4.622, 5.607], [6.169, 12.368, 12.537], [13.909, 6.192, 5.562], [6.618, 8.862, 3.397], [3.172, 3.902, 5.784], [10.387, 10.473, 8.035], [3.205, 10.623, 7.818], [10.261, 8.356, 4.257], [1.917, 10.202, 2.133], [6.978, 12.342, 3.925], [7.202, 0.841, 1.065]], "Se": [[7.914, 7.879, 9.401], [4.193, 1.423, 2.677], [3.734, 12.131, 2.766], [7.838, 0.037, 5.509], [5.608, 9.946, 11.827], [13.446, 9.06, 3.066], [11.759, 1.32, 1.66], [4.469, 8.666, 8.436], [5.444, 2.618, 11.349], [10.088, 6.43, 6.01], [0.955, 12.691, 5.846], [11.647, 9.676, 5.935], [3.07, 5.877, 7.352], [8.155, 4.962, 11.532], [4.541, 8.567, 4.52], [8.877, 4.114, 8.089], [3.713, 7.168, 1.368], [0.895, 3.053, 5.933], [10.004, 0.579, 8.334], [0.499, 8.264, 8.622], [0.473, 12.33, 1.759], [7.911, 2.542, 2.719], [8.461, 12.995, 1.966], [12.884, 7.306, 0.183], [4.32, 6.309, 11.702], [10.847, 10.89, 1.21], [11.59, 6.584, 10.48], [2.297, 3.426, 10.468], [5.847, 13.471, 10.235], [12.253, 11.868, 8.615], [6.361, 6.029, 6.212], [6.309, 9.922, 1.342], [1.099, 5.893, 3.495], [7.319, 6.748, 2.737], [6.162, 4.207, 0.658], [12.764, 2.995, 9.084], [9.459, 8.501, 12.954]], "Te": [[11.624, 12.862, 4.58], [4.411, 2.115, 7.462], [2.077, 11.518, 9.989], [8.184, 10.016, 5.136], [4.888, 12.23, 6.642], [3.558, 13.282, 13.222], [13.061, 3.95, 12.958], [1.756, 9.952, 13.403], [9.015, 1.367, 13.16], [12.548, 10.413, 11.452], [2.426, 3.435, 13.973], [8.862, 11.671, 10.9], [11.351, 2.539, 5.497], [10.955, 5.317, 2.39], [0.079, 0.271, 11.321]]}}, "structure_relaxed_by_dft": {"cubic_cell_side_angstrom": 14.084, "positions_angstrom": {"Ge": [[0.189, 4.688, 10.354], [1.543, 10.614, 5.827], [11.102, 5.891, 12.89], [11.581, 9.226, 13.807], [3.426, 13.805, 10.489], [12.877, 3.615, 1.571], [9.344, 12.75, 6.869], [0.669, 3.258, 3.477], [3.001, 3.378, 2.549], [7.954, 1.789, 8.505], [0.875, 7.587, 12.968], [4.365, 4.354, 9.363], [12.464, 11.192, 2.889], [6.378, 9.718, 9.515], [3.751, 10.832, 4.749], [6.35, 7.628, 0.585], [13.787, 1.03, 8.309], [11.787, 4.993, 4.824], [7.352, 11.894, 8.689], [4.837, 1.741, 0.178], [2.243, 1.467, 8.955], [13.941, 8.647, 5.611], [2.869, 6.04, 13.591], [10.029, 9.1, 10.621], [3.284, 9.196, 11.029], [6.14, 4.72, 12.415], [11.032, 13.252, 10.449], [1.726, 13.71, 3.452], [3.797, 5.584, 3.526], [0.779, 6.038, 8.185], [8.011, 2.471, 11.01], [8.863, 3.693, 0.624], [11.665, 2.267, 10.822], [6.83, 5.547, 8.531], [13.601, 8.113, 10.892], [13.069, 1.123, 3.8], [9.751, 0.777, 3.477], [8.338, 4.685, 5.575], [6.07, 12.426, 12.511], [0.022, 5.731, 5.694], [6.628, 8.956, 3.446], [3.283, 4.072, 5.883], [10.38, 10.369, 8.195], [3.117, 10.724, 7.801], [10.359, 8.388, 4.374], [1.736, 10.203, 2.216], [7.033, 12.432, 3.902], [7.169, 0.753, 1.015]], "Se": [[7.877, 7.867, 9.618], [4.269, 1.358, 2.6], [3.624, 12.047, 2.707], [7.92, 0.119, 5.466], [5.523, 9.976, 11.856], [13.263, 8.949, 3.256], [11.884, 1.367, 1.652], [4.398, 8.758, 8.485], [5.563, 2.64, 11.357], [10.237, 6.383, 6.097], [1.106, 12.952, 5.749], [11.699, 9.577, 6.192], [3.108, 5.956, 7.509], [8.34, 4.888, 11.5], [4.538, 8.625, 4.578], [8.894, 4.111, 8.064], [3.784, 7.174, 1.378], [0.918, 3.24, 5.954], [10.174, 0.536, 8.39], [0.604, 8.442, 8.794], [0.231, 12.222, 1.779], [7.935, 2.491, 2.617], [8.498, 12.964, 1.926], [12.962, 7.175, 0.247], [4.414, 6.296, 11.702], [10.694, 10.7, 1.366], [11.729, 6.681, 10.501], [2.22, 3.238, 10.595], [5.861, 13.471, 10.171], [12.231, 11.755, 8.821], [6.472, 6.156, 6.236], [6.307, 10.025, 1.388], [1.209, 5.895, 3.502], [7.376, 6.855, 2.76], [6.344, 4.354, 0.618], [12.847, 3.357, 8.8], [9.483, 8.477, 13.012]], "Te": [[11.585, 12.819, 4.717], [4.454, 2.195, 7.534], [2.064, 11.548, 10.063], [8.18, 10.146, 5.17], [4.854, 12.323, 6.659], [3.432, 13.544, 13.116], [12.843, 3.766, 12.748], [1.881, 9.946, 13.529], [9.027, 1.194, 13.119], [12.578, 10.454, 11.713], [2.295, 3.524, 0.009], [8.755, 11.606, 11.002], [11.299, 2.469, 5.464], [10.848, 5.302, 2.384], [13.705, 0.447, 10.977]]}}, "run_times": ["melt and quench on a learned NEP in LAMMPS, and an anneal on PET-MAD-S 1.6, 6 runs (100 atoms): 963 to 1,254 s each on 4 vCPUs (AMD EPYC).", "r²SCAN+rVV10 relaxation in VASP, 6 runs (100 atoms): 682 to 2,492 s each on 16 vCPUs (AMD EPYC).", "r²SCAN response to a field in VASP, 4 runs (100 atoms): 2,269 to 3,755 s each on 16 vCPUs (AMD EPYC).", "r²SCAN+rVV10 force constants in VASP, 4 runs (100 atoms): 460 to 998 s each on 16 vCPUs (AMD EPYC).", "r²SCAN+rVV10 elastic constants in VASP, with no result: 851 s on 16 vCPUs (AMD EPYC).", "HSE06 levels in VASP, 4 runs (100 atoms): 169 to 272 s each on 16 vCPUs (AMD EPYC).", "r²SCAN optical spectrum in VASP, 4 runs (100 atoms): 504 to 680 s each on 16 vCPUs (AMD EPYC).", "r²SCAN+rVV10 elastic constants in VASP, 5 runs (100 atoms): 723 to 1,589 s each on 16 vCPUs (AMD EPYC)."]}